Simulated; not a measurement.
{"formula": "Ca5Ga6O14", "space_group": "Cmc2_1", "property": "electronic permittivity and Born charges", "method": {"name": "HSE06 perturbation theory, with the ions held, on the structure from r²SCAN", "program": "dft", "known_error": "In our tests of HSE06 on 19 crystals without moments, the electronic permittivity was typically 2% from the measured one, and at worst 35% too low."}, "notes": ["Those differ slightly, which adds to the error of any difference between the runs, and can by itself fail a check.", "The indices and the reflectance, at normal incidence, hold well below the gap and above the vibrations, and the polarisability is by Clausius and Mossotti's relation. A single permittivity is a mean over directions, and the single index and the reflectance follow from the mean electronic permittivity. The principal indices are listed lowest first, and the birefringence is their spread.", "Tensors have x along a and y in the plane of a and b, and a Born tensor is that of the atom at its site's listed position, with a row for each direction of the field. An element's sites are numbered in the structure's order.", "The structure's stability wasn't tested in HSE06.", "The remaining notes are on the crystal's structure and ground state.", "The gap in r²SCAN is typically 20 to 30% too narrow, by our tests."], "caution": "Some of these results are doubtful; see the notes after them.", "structure": {"cell": {"a": 11.49, "b": 11.269, "c": 10.473}, "sites": [["Ca", "4a", 0, 0.0268, 0], ["Ca", "8b", 0.1427, 0.316, 0.0452], ["Ca", "8b", 0.1586, 0.3999, 0.4974], ["Ga", "4a", 0, 0.1997, 0.3049], ["Ga", "4a", 0, 0.4997, 0.2799], ["Ga", "8b", 0.1437, 0.1453, 0.7371], ["Ga", "8b", 0.244, 0.097, 0.2687], ["O", "4a", 0, 0.1129, 0.6723], ["O", "4a", 0, 0.2005, 0.1314], ["O", "4a", 0, 0.3534, 0.3672], ["O", "4a", 0, 0.4884, 0.1082], ["O", "8b", 0.1253, 0.1245, 0.3794], ["O", "8b", 0.1263, 0.4342, 0.8665], ["O", "8b", 0.1608, 0.1494, 0.9096], ["O", "8b", 0.2138, 0.2781, 0.6626], ["O", "8b", 0.2346, 0.028, 0.654]], "relaxed_in": "r²SCAN", "starting_structure": "a calculated one from the Materials Project"}, "values": {"electronic_permittivity": 3.08, "refractive_index": 1.75, "principal_refractive_indices": [1.752, 1.754, 1.756], "birefringence": 0.004, "reflectance_below_the_gap": 0.075, "electronic_polarisability_Å3_per_formula_unit": 33.1, "electronic_permittivity_tensor": [[3.08, 0, 0], [0, 3.07, 0], [0, 0, 3.07]], "born_charges_e": [{"site": "Ca1", "mean": 2.42, "tensor": [[2.28, 0, 0], [0, 2.47, 0.04], [0, 0.08, 2.5]]}, {"site": "Ca2", "mean": 2.37, "tensor": [[2.16, 0.01, -0.04], [-0.01, 2.52, -0.06], [-0.08, 0.03, 2.42]]}, {"site": "Ca3", "mean": 2.39, "tensor": [[2.43, -0.19, 0.17], [-0.21, 2.16, -0.01], [0.11, 0.03, 2.58]]}, {"site": "Ga1", "mean": 2.6, "tensor": [[2.71, 0, 0], [0, 2.73, -0.06], [0, 0.03, 2.34]]}, {"site": "Ga2", "mean": 2.64, "tensor": [[2.88, 0, 0], [0, 2.41, 0.03], [0, 0.08, 2.62]]}, {"site": "Ga3", "mean": 2.66, "tensor": [[2.73, 0.2, 0.04], [0.12, 2.75, 0.02], [-0.04, 0.01, 2.48]]}, {"site": "Ga4", "mean": 2.62, "tensor": [[2.73, -0.01, -0.05], [-0.12, 2.81, -0.02], [0.04, -0.06, 2.33]]}, {"site": "O1", "mean": -1.93, "tensor": [[-2.65, 0, 0], [0, -1.46, -0.22], [0, -0.25, -1.67]]}, {"site": "O2", "mean": -1.98, "tensor": [[-1.85, 0, 0], [0, -1.87, 0.05], [0, 0.06, -2.23]]}, {"site": "O3", "mean": -2.03, "tensor": [[-1.71, 0, 0], [0, -2.6, -0.06], [0, -0.17, -1.77]]}, {"site": "O4", "mean": -1.93, "tensor": [[-1.97, 0, 0], [0, -1.69, 0.05], [0, 0.02, -2.13]]}, {"site": "O5", "mean": -1.89, "tensor": [[-2.37, 0.28, 0.1], [0.29, -1.72, 0.09], [0.08, 0.11, -1.59]]}, {"site": "O6", "mean": -2.02, "tensor": [[-2.27, 0.36, -0.04], [0.43, -1.78, 0.15], [0.07, 0.04, -2.02]]}, {"site": "O7", "mean": -1.98, "tensor": [[-1.84, -0.04, -0.07], [-0.02, -1.83, -0.14], [-0.09, -0.18, -2.28]]}, {"site": "O8", "mean": -2.03, "tensor": [[-1.62, -0.23, 0.1], [-0.23, -2.56, 0.03], [0.13, 0.04, -1.92]]}, {"site": "O9", "mean": -2.0, "tensor": [[-1.8, 0.33, 0.28], [0.26, -2.35, 0.05], [0.27, 0.04, -1.85]]}]}, "ground_state": {"method": "r²SCAN", "program": "dft", "energy_above_hull_meV_per_atom": 2, "magnetic_order": "none"}, "notes_on_the_results": {"notes": ["The field's k-mesh was a little too coarse. So HSE06's response is corrected by two thirds of the change that r²SCAN shows from that mesh to a converged one, since HSE06's electronic permittivity changed by about that share in our tests. Uncorrected, the mean electronic permittivity is 3.06."]}, "run_times": {"this_property": ["HSE06 single point (50 atoms, 4 k-points): 36 s on 16 vCPUs (AMD EPYC).", "HSE06 DFPT permittivity and Born charges with their ground state (50 atoms, 4 k-points): 36 min on 16 vCPUs (AMD EPYC).", "r²SCAN DFPT permittivity and Born charges with their ground state (50 atoms, 4 k-points): 3.7 min on 16 vCPUs (AMD EPYC).", "r²SCAN DFPT permittivity and Born charges with their ground state (50 atoms, 16 k-points, further k-points of its own for the field's response): 72 s on 16 vCPUs (AMD EPYC).", "Together these used 11 vCPU-hours."]}}